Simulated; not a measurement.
{"formula": "La2Co3IrP4", "space_group": "P-4m2", "property": "orbital make-up of the electronic states", "method": {"name": "r²SCAN, with Löwdin's projections of the states", "program": "our DFT code", "known_error": "In our tests on 61 crystals, our DFT code and VASP agreed within 0.05 eV on a centre and 1 point on a share nine times in ten, but another choice of orbitals often changes a share by 10 to 60% of itself, and typically moves a centre by 0.1 eV, or by 0.3 for an early metal's d and 0.7 for a metal's p."}, "notes": ["Our DFT code projects the states on free atoms' orbitals, made orthogonal by Löwdin's method, and our own script averages over energy, so counts and shares are approximate.", "A shell's centre is the mean energy of the middle 80% of its filled states, over all its element's atoms, and its marks are the means around their 10% and 90% points. Its count includes its share of the bonds, so a formally empty shell has one too.", "Energies are from the Fermi level, and states are counted down to −12 eV, or −17 for La 5d and P 3p. A shell may have gaps between its marks, so its centre is a mean and needn't be a level. Weight in a distant band can pull a mark far out, and the centre too.", "Densities of states are of both spins, and are converged to about 5%, except beside narrow peaks and in dips. Those at the Fermi level are averaged over about 0.1 eV, so beside a steep edge they take in its tail.", "The rest of the states lies in shells that aren't named, such as most elements' outer s, or in no orbital, as between the atoms. Most metals' empty p shells aren't projected on, so their neighbours' counts and shares take in part of that weight.", "The d shell of La is wide enough to take in part of the neighbours' states, so its weight in the filled states and at the Fermi level can be too high.", "The f shell of La is empty in the free atom, so its count is mixed in from other states, and its weight in the filled states and at the Fermi level depends much on the projection.", "These states are calculated without spin–orbit coupling, which would split Ir 5d.", "The remaining notes are on the crystal's structure and ground state.", "r²SCAN puts the magnetic metals Cr, Fe and Co too low in energy beside many of their compounds, so one that has been made can seem unstable, most of all where that element is among its competing phases.", "r²SCAN can give a metal moments that are too large, or that the real one lacks, and can choose the wrong order."], "structure": {"cell": {"a": 4.081, "c": 9.32}, "sites": [["La", "2g", 0, 0.5, 0.262], ["Co", "1a", 0, 0, 0], ["Co", "2g", 0, 0.5, 0.6064], ["Ir", "1b", 0.5, 0.5, 0], ["P", "1c", 0.5, 0.5, 0.5], ["P", "1d", 0, 0, 0.5], ["P", "2g", 0, 0.5, 0.8641]], "relaxed_in": "r²SCAN", "starting_structure": "a calculated one from the Alexandria database"}, "values": {"filled_shells": {"La 5d": {"electrons_per_atom": 2.4, "centre_eV": -3.4, "lower_mark_eV": null, "upper_mark_eV": -0.5}, "La 4f": {"electrons_per_atom": 0.2, "centre_eV": -2.13, "lower_mark_eV": -6.2, "upper_mark_eV": -0.3}, "Co 3d": {"electrons_per_atom": 7.9, "centre_eV": -1.82, "lower_mark_eV": -4.2, "upper_mark_eV": -0.7}, "Ir 5d": {"electrons_per_atom": 8.0, "centre_eV": -3.4, "lower_mark_eV": -6.0, "upper_mark_eV": -1.1}, "P 3p": {"electrons_per_atom": 3.6, "centre_eV": -4.43, "lower_mark_eV": -7.3, "upper_mark_eV": -1.4}}, "states_at_the_fermi_level_per_eV_per_atom": 0.47, "mean_states_per_eV_per_atom_in_ranges_from_the_fermi_level": {"−1.5 to 0 eV": 1.05, "−0.3 to 0 eV": 0.55, "0 to 0.3 eV": 0.34, "0 to 1.5 eV": 0.39}, "shares_at_the_fermi_level_percent": {"Co 3d": 40, "P 3p": 19, "La 5d": 19, "Ir 5d": 10, "La 4f": 4, "the rest": 8}, "states_at_the_fermi_level_per_eV_per_atom_of_its_element": {"La 5d": 0.43, "La 4f": 0.082, "Co 3d": 0.62, "Ir 5d": 0.49, "P 3p": 0.23}}, "ground_state": {"method": "r²SCAN", "program": "our DFT code", "energy_above_hull_meV_per_atom": 54, "magnetic_order": "antiferromagnetic"}, "notes_on_the_results": {"notes": ["Part of La 5d lies far down, among the s bands, which pull its lower mark down to −10.2 eV, so that isn't given as a value.", "Within 1.5 eV of the Fermi level the density of states, per eV and atom and averaged over about 0.1 eV, is highest (2.07) at the lower end of that range. Within 1.5 eV of the Fermi level it is lowest (0.29) at +1.10 eV."]}, "run_times": {"this_property": ["Our DFT code, r²SCAN single point with density of states (20 atoms, 7×7×7 k-mesh, 12×12×12 k-mesh for the density of states, spin-polarised): 4.6 min on 16 vCPUs (AMD EPYC)."]}}